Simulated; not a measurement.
{"formula": "Ba(BrO3)2·H2O", "space_group": "C2/c", "property": "refractive index and optical absorption", "method": {"name": "r²SCAN by independent particles, moved to HSE06's gap, without excitons, local fields, phonons or spin–orbit coupling", "program": "dft", "known_error": "In our tests on 54 crystals with direct gaps over 1.2 eV, it missed the refractive index measured below the gap by 3% on average, while Abbe numbers were about a quarter too high, and absorption near the edge was often only half the measured."}, "notes": ["Local fields, which are strong in a molecule or a molecular ion, would lower the index most along its bonds, and can halve the birefringence.", "The onsets share the error of HSE06's gap. In our tests on 19 crystals other than halides to which it gave over 6 eV, HSE06 missed the measured gap, mostly an edge of absorption, by 0.65 eV on average, and was usually too narrow.", "Coordinates of k are in the reciprocal axes of the conventional cell.", "The remaining notes are on the crystal's structure and ground state.", "The gap in r²SCAN is typically 20 to 30% too narrow, by our tests."], "structure": {"cell": {"a": 12.872, "b": 7.937, "c": 9.061, "beta": 131.64}, "sites": [["Ba", "4e", 0, 0.1404, 0.25], ["H", "8f", 0.0373, 0.2703, 0.8631], ["Br", "8f", 0.1909, 0.4716, 0.6916], ["O", "4e", 0, 0.8003, 0.25], ["O", "8f", 0.1011, 0.3485, 0.105], ["O", "8f", 0.1459, 0.0313, 0.6319], ["O", "8f", 0.189, 0.408, 0.5148]], "relaxed_in": "r²SCAN", "starting_structure": "a measured one from the Crystallography Open Database"}, "values": {"refractive_index_at_long_wavelengths": 1.75, "electronic_permittivity": 3.06, "refractive_index_at_589_nm": 1.77, "refractive_index_at_589_nm_by_polarisation": {"at 23° from a": 1.73, "along b": 1.74, "at 64° from c": 1.86}, "birefringence_at_long_wavelengths": 0.119, "birefringence_at_589_nm": 0.127, "abbe_number": 42, "onset_of_direct_absorption_at_1_per_μm_eV": 6.1, "onset_above_band_gap_eV": 0.08, "onset_of_direct_absorption_at_10_per_μm_eV": 6.26, "direct_absorption_at_589_nm_per_μm": 0, "efficiency_of_an_ideal_solar_cell_0.5_μm_thick_by_direct_absorption_percent": 0.0}, "measured": ["Measured: refractive index 1.65 (powder, at 589 nm, least principal value, grain immersion in white light).", "Measured: refractive index 1.738 (powder, at 589 nm, greatest principal value, grain immersion in white light)."], "ground_state": {"method": "r²SCAN", "program": "dft", "energy_above_hull_meV_per_atom": 98, "magnetic_order": "none"}, "notes_on_the_results": {"notes": ["Every transition is moved up by 1.19 eV, which makes the least direct gap 6.10 eV, as in HSE06. The band gap in HSE06 is 6.02 eV, and without phonons nothing is absorbed between the two.", "The transition across r²SCAN's least direct gap, at a point near k = (0.69, 0.21, −0.09), is weak: its Kane energy 2|p|²/m is 0.14 eV, as a mean over polarisations. The first transition at that point whose mean Kane energy is 1 eV or more lies 0.54 eV higher.", "The polarisations' onsets lie close together: their spread, from where one reaches 1 per μm to where all do, is 0.07 eV.", "Up to 13 eV, the mean ε₂, smoothed, has peaks of 3.9 at 7.2 eV, 4.1 at 8.6 eV and 4.0 at 12.7 eV."]}, "run_times": {"this_property": ["HSE06 single point with band energies (24 atoms, 16 k-points, bands at 4 k-points): 20 s on 16 vCPUs (AMD EPYC).", "r²SCAN single point with independent-particle optics, 2 runs (24 atoms, 45 k-points): 28 s (1 k-point for the optics, 56 empty bands) and 9.6 min (84 empty bands) on 4 vCPUs (AMD EPYC).", "Together these used 45 vCPU-minutes."]}}